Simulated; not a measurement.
{"formula": "HoAu3Al7", "space_group": "R-3c", "property": "surface energy and work function", "of": {"face": "(0 1 -1 2)", "terminations": ["half a plane of Al, with Au at 0.52 Å, Al at 1.07 Å and Ho at 1.53 Å beneath it as cut", "half a plane of Al, with Al at 1.25 Å and AuAl at 1.37 Å beneath it as cut"]}, "method": {"name": "r²SCAN on a slab", "program": "our DFT code", "known_error": "In our r²SCAN tests, work functions were 0.2 eV too low on average and up to 0.7 (37 faces of 16 crystals), and five elements' mean surface energies within 21% of measurement; compounds' are untested."}, "notes": ["The surface stress is rough: in our test on one face of a metal, it went from 0.8 to 1.9 N/m with the mesh and the thickness.", "The cut leaves half of one plane on each side, and a face that ends in a whole plane can have very different values.", "The cut breaks 13.4 Al–Al (2.79 to 2.87 Å), 13.4 Au–Al (2.57 to 2.65 Å), 8.9 Ho–Al (3.29 to 3.36 Å) and 3.0 Ho–Au (3.22 Å) bonds per nm², for the two new faces together.", "The slab's two sides differ, so its energy and stress are their means, and any pair of numbers is in the order of the terminations.", "The slab is bare and stoichiometric. A learned potential (PET-OMat) chose its cut and starting positions, from which r²SCAN relaxed it, with its middle held. A reconstruction may have been missed, and no other thickness was tried.", "The values leave out spin–orbit coupling.", "The remaining notes are on the crystal's structure and ground state.", "Ho is calculated as trivalent, with its 4f electrons held in the core, so their moment and levels are left out. Its PAW file is pslibrary's, regenerated with an added f projector that was set by agreement with VASP.", "The ground state's values with spin–orbit coupling are our DFT code's without it, plus the changes that VASP finds in r²SCAN, since our DFT code can't add it with our PAW files that hold 4f electrons in the core."], "caution": "Some of these results are doubtful; see the notes after them.", "values": {"mean_surface_energy_J_per_m2": 1.46, "work_function_eV": [4.4, 4.35], "mean_tensile_surface_stress_averaged_over_directions_N_per_m": 1.0, "outer_atoms_move_out_from_slab_middle_A": [{"Al": {"least": 0.01, "greatest": 0.13}}, {"Al": {"least": -0.39, "greatest": -0.22}}]}, "structure": {"cell": {"a": 8.04, "c": 20.932}, "sites": [["Ho", "6b", 0, 0, 0], ["Au", "18e", 0.3255, 0, 0.25], ["Al", "6a", 0, 0, 0.25], ["Al", "36f", 0.01, 0.2052, 0.1371]], "relaxed_in": "r²SCAN", "starting_structure": "a measured one from the Crystallography Open Database", "slab": {"atoms": 88, "thickness_A": 11.6, "surface_cell": {"a": 8.04, "b": 16.76, "gamma": 90.0}}}, "ground_state": {"method": "r²SCAN", "program": "our DFT code", "energy_above_hull_meV_per_atom": 0, "magnetic_order_without_4f_moments": "none"}, "notes_on_the_results": {"notes": ["Relaxing forms new Al–Al bonds of 2.63 Å in place of severed ones.", "It moves Al atoms by up to 1.6 Å, so the values are of a face that has rearranged, and may no longer end as it was cut.", "Another cut of this face gives 1.39 J/m², as the mean of its two sides."]}, "run_times": {"this_property": ["The learned potential PET-OMat, first guess at the structure, which DFT may not use (22 atoms): 7 s on 4 vCPUs (Intel Xeon).", "The learned potential PET-OMat, screening and relaxations of candidate slabs, 4 runs (at most 112 atoms): from 1.7 min (1 face) to 4.5 min (14 faces) on 16 vCPUs, summing to 11 min.", "Our DFT code, r²SCAN relaxation in a fixed cell, 6 runs (cell with vacuum): from 98 s (44 atoms, 25 k-points, 5 steps) to 8.5 min (88 atoms, 15 k-points, 8 steps) on 16 vCPUs (Intel Xeon), summing to 20 min.", "Our DFT code, r²SCAN single point, 11 runs: from 51 s (22 atoms, 490 k-points) to 6.1 min (88 atoms, 28 k-points, cell with vacuum) on 16 vCPUs (Intel Xeon), summing to 30 min.", "Together these used 16 vCPU-hours.", "These runs were for 6 cuts of its faces together."]}}